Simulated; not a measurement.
{"formula": "BaSnS3", "space_group": "Pnma", "property": "Seebeck coefficient against doping and temperature", "of": {"carriers": "electrons"}, "method": {"name": "Boltzmann equation at a constant relaxation time, on HSE06's bands with spin–orbit coupling, as our own script fitted them to its levels and r²SCAN's", "program": "The DFT code and BoltzTraP2 26.3.1"}, "notes": ["BoltzTraP2 interpolated the bands from 259 k-points that symmetry leaves distinct, and misses further points near the edges by about 1 meV.", "Each mass is that of one parabolic band with as many electrons and the same conductivity or Seebeck coefficient.", "The values without an axis are for grains of all orientations side by side.", "While one sign of carrier conducts, the coefficient depends on how the relaxation time changes with energy, and not on its length. The second set of values has scattering in proportion to the density of states, which in doped crystals missed measurements by more, nearly always falling short, and sometimes had the wrong sign.", "The highest power factor is sought among the dopings of 10¹⁷ to 10²¹ per cm³ that give the coefficient the carriers' own sign, and leave the Fermi level within 0.5 eV of the gap.", "Doping only moves the Fermi level in the static crystal's bands, which is crude at 10²¹ per cm³. Phonon drag and polarons are left out, and whether the crystal can be so doped or so heated isn't calculated.", "The remaining notes are on the crystal's structure and ground state.", "The gap in r²SCAN+rVV10 is typically 20 to 30% too narrow, by our tests."], "caution": "Some of these results are doubtful; see the notes after them.", "structure": {"cell": {"a": 8.533, "b": 3.933, "c": 14.56}, "sites": [["Ba", "4c", 0.0775, 0.25, 0.174], ["Sn", "4c", 0.3322, 0.25, 0.9427], ["S", "4c", 0.21, 0.25, 0.7903], ["S", "4c", 0.3387, 0.25, 0.5025], ["S", "4c", 0.4719, 0.25, 0.1011]], "relaxed_in": "r²SCAN+rVV10", "starting_structure": "a calculated one from the Materials Project"}, "values": {"net_doping_per_cm3": [1e+18, 1e+19, 1e+20, 1e+21], "seebeck_coefficient_microvolt_per_K": {"300 K": [-541, -344, -158, -25], "600 K": [-614, -416, -221, -56], "900 K": [-655, -456, -260, -84]}, "seebeck_coefficient_with_scattering_by_density_of_states_microvolt_per_K": {"300 K": [-492, -297, -126, -13], "600 K": [-584, -387, -197, -33], "900 K": [-628, -430, -235, -53]}, "seebeck_coefficient_by_axis_microvolt_per_K": {"a": {"300 K": [-541, -344, -154, -7], "600 K": [-601, -403, -205, -47], "900 K": [-640, -442, -245, -99]}, "b": {"300 K": [-547, -350, -164, -27], "600 K": [-622, -424, -228, -53], "900 K": [-659, -461, -263, -76]}, "c": {"300 K": [-509, -312, -124, -32], "600 K": [-579, -381, -187, -99], "900 K": [-638, -441, -249, -140]}}, "conductivity_over_relaxation_time_1e18_per_ohm_m_s": {"300 K": [0.041, 0.41, 4.0, 29], "600 K": [0.037, 0.37, 3.7, 29], "900 K": [0.035, 0.34, 3.4, 28]}, "conductivity_over_relaxation_time_by_axis_1e18_per_ohm_m_s": {"a": {"300 K": [0.018, 0.18, 1.8, 8.2], "600 K": [0.016, 0.16, 1.5, 8.5], "900 K": [0.014, 0.14, 1.3, 9.0]}, "b": {"300 K": [0.087, 0.88, 8.8, 75], "600 K": [0.085, 0.85, 8.4, 72], "900 K": [0.081, 0.81, 8.0, 68]}, "c": {"300 K": [0.016, 0.16, 1.4, 4.5], "600 K": [0.011, 0.11, 1.0, 5.8], "900 K": [0.0092, 0.092, 0.86, 7.0]}}, "undoped_seebeck_coefficient_microvolt_per_K": {"900 K": -237}, "undoped_seebeck_coefficient_with_scattering_by_density_of_states_microvolt_per_K": {"900 K": -607}, "undoped_seebeck_coefficient_by_axis_microvolt_per_K": {"a": {"900 K": 580}, "b": {"900 K": -593}, "c": {"900 K": -812}}, "undoped_conductivity_over_relaxation_time_1e18_per_ohm_m_s": {"900 K": 0.00038}, "undoped_conductivity_over_relaxation_time_by_axis_1e18_per_ohm_m_s": {"a": {"900 K": 0.00036}, "b": {"900 K": 0.0007}, "c": {"900 K": 7e-05}}, "undoped_carriers_of_each_sign_per_cm3": {"900 K": 6800000000000000.0}, "fermi_level_above_the_conduction_band_bottom_eV": {"300 K": [-0.1, -0.04, 0.04, 0.26], "600 K": [-0.25, -0.13, 0.0, 0.26], "900 K": [-0.42, -0.24, -0.05, 0.25]}, "conductivity_mass_in_electron_masses": {"300 K": [0.69, 0.69, 0.71, 0.96], "600 K": [0.75, 0.75, 0.77, 0.98], "900 K": [0.82, 0.82, 0.83, 1.0]}, "seebeck_mass_in_electron_masses": {"300 K": [1.4, 1.4, 1.4, 0.83], "600 K": [1.3, 1.3, 1.2, 0.94], "900 K": [1.2, 1.2, 1.1, 0.98]}, "highest_power_factor_over_relaxation_time_1e10_W_per_m_K2_s": {"300 K": 9.8, "600 K": 19, "900 K": 28}, "doping_at_that_power_factor_per_cm3": {"300 K": 1e+20, "600 K": 2e+20, "900 K": 3e+20}, "seebeck_coefficient_at_that_power_factor_microvolt_per_K": {"300 K": -152, "600 K": -170, "900 K": -170}, "gap_of_these_bands_eV": 1.68}, "ground_state": {"method": "r²SCAN+rVV10", "program": "dft", "energy_above_hull_meV_per_atom": 0, "magnetic_order": "none"}, "notes_on_the_results": {"notes": ["The bands are r²SCAN's, corrected by a fit to HSE06's own levels at 36 k-points. Near the edges the fit misses a point that is left out of it by about 6 meV, on average.", "The bands have a gap of 1.68 eV, against a gap of 1.17 eV in r²SCAN with spin–orbit coupling.", "Within 0.3 eV of their bottom, the conduction bands have minima at a point near k = (0.35, 0, 0) (2 valleys) and at a point near k = (0, 0.43, 0) (2 valleys, 0.29 eV higher). Here k is in the reciprocal axes of the conventional cell. Near the conduction band's bottom the fit misses one of HSE06's own levels by 42 meV, so a valley there may be only the fit's, and the electrons' masses and coefficients may be well off. Valleys with a barrier of under 15 meV between them count as one.", "The undoped values hang on the gap, and the coefficient above all on the assumption that electrons and holes have the same relaxation time. At 900 K they hold only for a perfect crystal, since a real one's defects can outnumber so few carriers. At 900 K the coefficient can be tens of μV/K off, since the sums count no state over 18 kT from the Fermi level. At 300 and 600 K the gap is too wide for the sums to give them."], "on_the_method": {"known_error": "In our only tests with gaps over 1 eV in r²SCAN, on three oxides and TiCoSb, whose gaps reach 2.2 eV, it fell short of all 14 measured coefficients, typically by a third."}}, "run_times": {"this_property": ["r²SCAN single point, 2 runs (20 atoms): 16 s (20 k-points) and 21 s (84 k-points) on 4 vCPUs (AMD EPYC).", "r²SCAN single point with band energies, 2 runs (20 atoms, 20 k-points): 7 s (bands at 25 k-points) and 12 s (bands at 46 k-points) on 16 vCPUs (AMD EPYC).", "r²SCAN single point with band energies (20 atoms, 20 k-points, bands at 7 k-points): 9 s on 4 vCPUs (AMD EPYC).", "r²SCAN+SOC single point with band energies, 8 runs (20 atoms, 20 k-points): from 16 s (bands at 4 k-points) to 69 s (bands at 67 k-points) on 16 vCPUs (AMD EPYC), summing to 6.2 min.", "Gaussian-process model of a hybrid's correction to the bands, 3 runs: 2 to 3 s each on 4 vCPUs (Intel Xeon), summing to 8 s.", "HSE06+SOC single point with band energies, 3 runs (20 atoms, 10 k-points, light settings): from 2.0 min (bands at 9 k-points) to 2.8 min (bands at 12 k-points) on 32 vCPUs (AMD EPYC), summing to 7.2 min.", "BoltzTraP2, band interpolation and Boltzmann transport (20 atoms, 18 bands, 259 irreducible k-points): 6 s on 4 vCPUs (Intel Xeon).", "BoltzTraP2, band interpolation and search for valleys (20 atoms, 18 bands, 259 irreducible k-points): 3 s on 4 vCPUs (Intel Xeon).", "Together these used 5.6 vCPU-hours."]}}